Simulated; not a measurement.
{"formula": "SrCu2Ge2", "space_group": "P4/nmm", "property": "orbital make-up of the electronic states", "method": {"name": "r²SCAN, with Löwdin's projections of the states", "program": "our DFT code", "known_error": "In our tests on 61 crystals, our DFT code and VASP agreed within 0.05 eV on a centre and 1 point on a share nine times in ten, but another choice of orbitals often changes a share by 10 to 60% of itself, and typically moves a centre by 0.1 eV, or by 0.3 for an early metal's d and 0.7 for a metal's p."}, "notes": ["Our DFT code projects the states on free atoms' orbitals, made orthogonal by Löwdin's method, and our own script averages over energy, so counts and shares are approximate.", "A shell's centre is the mean energy of the middle 80% of its filled states, over all its element's atoms, and its marks are the means around their 10% and 90% points. Its count includes its share of the bonds, so a formally empty shell has one too.", "Energies are from the Fermi level, and states are counted down to −12 eV, or −17 for Ge 4s and Ge 4p. A shell may have gaps between its marks, so its centre is a mean and needn't be a level. Weight in a distant band can pull a mark far out, and the centre too.", "Densities of states are of both spins, and are converged to about 5%, except beside narrow peaks and in dips. Those at the Fermi level are averaged over about 0.1 eV, so beside a steep edge they take in its tail.", "The rest of the states lies in shells that aren't named, such as most elements' outer s, or in no orbital, as between the atoms. Most metals' empty p shells aren't projected on, so their neighbours' counts and shares take in part of that weight.", "The empty d shell of Sr is projected on for the shares, and not for the counts.", "The d shell of Sr is wide enough to take in part of the neighbours' states, so its weight at the Fermi level can be too high."], "caution": "The crystal's structure or ground state is in some doubt; see the notes after the results.", "values": {"filled_shells": {"Cu 3d": {"electrons_per_atom": 9.7, "centre_eV": -3.31, "lower_mark_eV": -4.1, "upper_mark_eV": -2.3}, "Ge 4s": {"electrons_per_atom": 1.6, "centre_eV": -8.43, "lower_mark_eV": -10.5, "upper_mark_eV": -2.7}, "Ge 4p": {"electrons_per_atom": 3.4, "centre_eV": -2.77, "lower_mark_eV": -5.7, "upper_mark_eV": -0.5}}, "states_at_the_fermi_level_per_eV_per_atom": 0.39, "mean_states_per_eV_per_atom_in_ranges_from_the_fermi_level": {"−1.5 to 0 eV": 0.48, "−0.3 to 0 eV": 0.42, "0 to 0.3 eV": 0.37, "0 to 1.5 eV": 0.29}, "shares_at_the_fermi_level_percent": {"Ge 4p": 52, "Sr 4d": 18, "Cu 3d": 15, "Ge 4s": 6, "the rest": 8}, "states_at_the_fermi_level_per_eV_per_atom_of_its_element": {"Sr 4d": 0.35, "Cu 3d": 0.15, "Ge 4s": 0.06, "Ge 4p": 0.51}}, "structure": {"origin_choice": 2, "cell": {"a": 4.251, "c": 10.188}, "sites": [["Sr", "2c", 0.25, 0.25, 0.2461], ["Cu", "2a", 0.75, 0.25, 0], ["Cu", "2c", 0.25, 0.25, 0.6296], ["Ge", "2b", 0.75, 0.25, 0.5], ["Ge", "2c", 0.25, 0.25, 0.8751]], "relaxed_in": "r²SCAN", "starting_structure": "a calculated one from the Alexandria database"}, "ground_state": {"method": "r²SCAN", "program": "our DFT code", "energy_above_hull_meV_per_atom": 45, "magnetic_order": "none"}, "notes_on_the_results": {"notes": ["Within 1.5 eV of the Fermi level the density of states, per eV and atom and averaged over about 0.1 eV, is highest (0.56) at −1.15 eV. Within 1.5 eV of the Fermi level it is lowest (0.19) at the upper end of that range.", "The remaining notes are on the crystal's structure and ground state.", "The crystal lies 45 meV per atom above another structure of this formula, one from the Materials Project in space group I4/mmm."]}, "run_times": {"this_property": ["Our DFT code, r²SCAN single point with density of states, 2 runs (10 atoms, 256 k-points, 1,792-point k-mesh for the density of states): 12 to 19 s each on 16 vCPUs (AMD EPYC).", "Of these, the runs added for the analysis of the shells (methods run: r²SCAN) used 3.2 vCPU-minutes.", "Of these, the runs added for the analysis of the Fermi level (methods run: r²SCAN) used 5.1 vCPU-minutes.", "A calculation may also rest on runs that weren't added for it."]}}